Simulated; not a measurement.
{"material": "Ga0.75Sc0.25N with Lu on 4.17% of the cation sites, stress-free", "series": ["Wurtzites with 2 Lu on cation sites, in a cell of 48 formula units, stress-free: the host changes", "Ga0.75Sc0.25N with 2 X on cation sites, in a cell of 48 formula units, stress-free: the element X changes", "Ga0.75Sc0.25N with n Lu on cation sites, in a cell of 48 formula units, stress-free: the number n changes"], "method": "Plane-wave PAW DFT in our DFT code, with static nuclei, in a neutral periodic cell of 48 formula units, Ga34Sc12Lu2N48. Structures were searched with the learned potential PET-MAD, which also proposed the steps, and relaxed on r²SCAN+rVV10's forces at the k-point (¼, ¼, ¼). Values in r²SCAN, PBEsol and LDA are each relaxed again in that functional, on its own lattice, and HSE06's are single points on the r²SCAN+rVV10 structures. Energies, gaps and charges are taken on four k-points that include Γ, after a search for lower electronic states, which also tries spin in the main method, and in the others if the gap is narrow. A gap is between the last filled and the first empty level there, a defect's included. The smooth cutoff is centred at 570 eV, or 510 eV in HSE06. The cell's size and c/a are free, and it keeps its hexagonal shape. The cations are in one fixed quasi-random arrangement. Coordinations are Hoppe's effective ones, with their weighted bond lengths. The dopants' and vacancies' sites aren't searched again in the reversed state, so it can differ in energy. Uniform reversal is a climbing elastic band on which the columns of atoms along c are held in step. The atoms are otherwise free. A barrier is its top over the starting state. That top wasn't tested for a second unstable direction, so a lower way may lie beside it. The polarisation is half the charge that a reversal moves along c, by Berry phases. Those phases, and the images' and the reversed state's energies, are at (¼, ¼, ¼). The steepest slope is the field along c at which the band's own path would run downhill throughout. Nothing is relaxed in a field, so it only estimates the intrinsic coercive field. Real films switch by nuclei and moving walls, at lower fields. The free path holds no atoms, and its barrier depends on the cell's size. It was searched with PET-MAD, on which its way between the saddles rests. The other methods have only the saddle that is highest in the main one.", "known_errors": ["The checks against measurements give mean differences, for r²SCAN+rVV10 unless another method is named. Our marks were set beforehand. A value's is in brackets, and changes between compositions or stresses have to be within 50% of their size, with 80% going the right way.", "The polarisation, against the remanent one of AlScN, AlBN, AlYN, AlGdN, GaScN and ZnMgO films: 7% off on 15 values (mark 10%); the changes are 37% off; 6 of 6 go the right way. This met our marks.", "The steepest slope of a uniform reversal's energy against its polarisation, in stress-free cells, against alloy films' coercive fields: 4.0 times as large on 9 values (mark 50%). This missed our marks. In clamped AlScN it's 6 times. Films switch by nuclei and moving walls.", "That slope's relative changes, against those of coercive fields: the changes are 39% off; 12 of 14 go the right way. This met our marks.", "Barriers have no measured values. Other dopants weren't checked, nor the effects of vacancies.", "VASP's r²SCAN+rVV10 differs by 1% on 6 barriers (of 228 meV per formula unit on average).", "In undoped crystals, on 24 barriers (of 409 meV per formula unit on average), the differences from the RPA are 3% for r²SCAN+rVV10, 4% for r²SCAN, 8% for PBEsol, 4% for LDA and 2% for HSE06.", "The free path is searched twice, the second time harder, and the lower sound one is kept. ", "Our DFT code warns that the Berry phases' mesh is coarse, but 2×2×4 k-points changed 7 polarisations by 0.2% at most.", "Another quasi-random arrangement of the dopants changed 12 uniform barriers by 4% on average, and 19 meV per formula unit at most."], "starting_state": {"r²SCAN+rVV10": {"a_A": 3.291, "c_A": 5.199, "c_over_a": 1.58, "mean_u": 0.3853, "least_and_most_buckling_of_a_column_A": [0.43, 0.66], "volume_per_cation_site_A3": 24.38, "by_element": {"Ga": {"coordination": 4.0, "bond_A": 1.958, "bader_charge_e": 1.64}, "Sc": {"coordination": 4.0, "bond_A": 2.079, "bader_charge_e": 1.89}, "Lu": {"coordination": 4.0, "bond_A": 2.154, "bader_charge_e": 1.95}, "N": {"coordination": 3.9, "bond_A": 1.986, "bader_charge_e": -1.72}}}, "gap_eV": {"r²SCAN+rVV10": 2.82, "HSE06": 3.64}}, "uniform_reversal": {"by the layered hexagonal structure": {"motion": "Each buckled layer flattens, and buckles the other way.", "barrier_meV_per_formula_unit": {"r²SCAN+rVV10": 240.2, "r²SCAN": 251.1, "PBEsol": 219.9, "LDA": 222.3, "HSE06": 249.0}, "polarisation_uC_per_cm2": {"r²SCAN+rVV10": 118.2, "r²SCAN": 118.1, "PBEsol": 118.4, "LDA": 120.4}, "steepest_slope_as_a_field_there_and_back_MV_per_cm": {"r²SCAN+rVV10": [23.3, 23.0], "r²SCAN": [24.3, 24.1], "PBEsol": [21.3, 21.2], "LDA": [21.7, 21.6]}, "reversed_state's_energy_meV_per_formula_unit": {"r²SCAN+rVV10": 3.8, "r²SCAN": 3.5, "PBEsol": 3.1, "LDA": 3.6}, "r²SCAN+rVV10": {"anions'_mean_travel_against_the_cations_A": 1.197, "effective_charge_of_an_anion_over_that_travel_e": -3.0, "images": {"charge_switched_uC_per_cm2": [0.0, 6.7, 16.3, 29.9, 50.5, 80.5, 118.8, 157.2, 186.9, 207.1, 220.6, 230.0, 236.5], "energy_meV_per_formula_unit": [0.0, 10.3, 41.2, 89.2, 150.1, 211.3, 239.9, 211.1, 150.7, 91.1, 44.2, 14.0, 3.8], "largest_force_left_eV_per_A": 0.03}}, "top": {"r²SCAN+rVV10": {"a_A": 3.44, "c_A": 4.575, "c_over_a": 1.33, "mean_u": 0.5008, "least_and_most_buckling_of_a_column_A": [-0.01, 0.0], "volume_per_cation_site_A3": 23.43, "by_element": {"Ga": {"coordination": 3.9, "bond_A": 1.991, "bader_charge_e": 1.67}, "Sc": {"coordination": 4.6, "bond_A": 2.123, "bader_charge_e": 1.9}, "Lu": {"coordination": 4.7, "bond_A": 2.189, "bader_charge_e": 1.96}, "N": {"coordination": 4.1, "bond_A": 2.028, "bader_charge_e": -1.74}}}, "gap_eV": {"r²SCAN+rVV10": 1.9, "HSE06": 2.67}}}}, "lowest_free_path_found": {"search": "PET-MAD relaxed 10 paths, towards 1 reversed state. The one that was kept, by its r²SCAN+rVV10 top, began as the route by the layered hexagonal structure, taken by single columns. It has 17 high summits in PET-MAD, of which r²SCAN+rVV10 refined 1.", "barrier_meV_per_formula_unit": {"r²SCAN+rVV10": 88.5, "r²SCAN": 83.8, "PBEsol": 82.1, "LDA": 87.8, "HSE06": 80.4}, "r²SCAN+rVV10": {"barrier_eV_per_cell": 4.25, "barrier_over_the_lowest_uniform_one": 0.37, "columns_at_the_top": {"under a fifth of the way": 8, "on their way": 1, "over four fifths of the way": 15}}, "top": {"r²SCAN+rVV10": {"a_A": 3.31, "c_A": 5.237, "c_over_a": 1.583, "mean_u": 0.5356, "least_and_most_buckling_of_a_column_A": [-0.68, 0.66], "volume_per_cation_site_A3": 24.84, "by_element": {"Ga": {"coordination": 3.9, "bond_A": 1.953, "bader_charge_e": 1.65}, "Sc": {"coordination": 4.0, "bond_A": 2.08, "bader_charge_e": 1.9}, "Lu": {"coordination": 4.0, "bond_A": 2.157, "bader_charge_e": 1.97}, "N": {"coordination": 3.8, "bond_A": 1.983, "bader_charge_e": -1.72}}}, "gap_eV": {"r²SCAN+rVV10": 2.45, "HSE06": 3.27}}}, "changes": {"from": "GaN with Sc on 25% of the cation sites, stress-free", "the barrier to uniform reversal by the layered hexagonal structure, in meV per formula unit": {"r²SCAN+rVV10": -28.0, "r²SCAN": -27.7, "PBEsol": -28.4, "LDA": -29.8, "HSE06": -27.1, "methods_agree_on_the_sign": "yes"}, "the barrier on the lowest free path found, in meV per formula unit": {"r²SCAN+rVV10": -6.9, "r²SCAN": -6.9, "PBEsol": -6.6, "LDA": -6.6, "HSE06": -7.7, "methods_agree_on_the_sign": "yes"}, "the polarisation that reverses by the layered hexagonal structure, in μC/cm²": {"r²SCAN+rVV10": -3.2, "r²SCAN": -3.0, "PBEsol": -3.1, "LDA": -3.3, "methods_agree_on_the_sign": "yes"}}, "r²SCAN+rVV10_structure_at_the_top_by_the_layered_hexagonal_structure": {"cell_A": [[10.319, 0.0, 0.0], [0.0, 11.915, 0.0], [0.0, 0.0, 9.149]], "fractional_positions": {"Ga": "0.9975 0.0040 0.9707; 0.1605 0.2519 0.9670; 0.0013 0.1629 0.2240; 0.1685 0.4068 0.2209; 0.9968 0.9988 0.4711; 0.1595 0.2488 0.4744; 0.9961 0.1626 0.7184; 0.1612 0.4182 0.7198; 0.0003 0.4977 0.9757; 0.1649 0.9238 0.2194; 0.9978 0.4967 0.4672; 0.1656 0.7537 0.4723; 0.9996 0.6702 0.7197; 0.1629 0.9201 0.7206; 0.3318 0.1705 0.2207; 0.4979 0.4116 0.2237; 0.5059 0.2477 0.4751; 0.3324 0.4981 0.9694; 0.5031 0.7467 0.9685; 0.5007 0.9211 0.2189; 0.5035 0.7533 0.4726; 0.5025 0.9169 0.7229; 0.8369 0.2469 0.9726; 0.6674 0.1616 0.2207; 0.6695 0.9978 0.4718; 0.8318 0.2426 0.4708; 0.6702 0.1583 0.7243; 0.6658 0.5055 0.9755; 0.8343 0.7497 0.9721; 0.8348 0.9227 0.2232; 0.6675 0.5009 0.4675; 0.8328 0.7538 0.4712; 0.6724 0.6757 0.7185; 0.8369 0.9167 0.7199", "Sc": "0.1623 0.7549 0.9651; 0.3306 0.0015 0.9710; 0.5050 0.2525 0.9751; 0.3342 0.9996 0.4694; 0.3294 0.1730 0.7198; 0.5049 0.4191 0.7204; 0.3363 0.6680 0.2198; 0.3284 0.4927 0.4683; 0.3358 0.6684 0.7181; 0.6725 0.9941 0.9713; 0.8308 0.4069 0.2222; 0.6634 0.6718 0.2244", "Lu": "0.0006 0.6675 0.2264; 0.8352 0.4159 0.7215", "N": "0.9997 0.0012 0.2222; 0.1660 0.2445 0.2218; 0.9991 0.1625 0.4689; 0.1534 0.4096 0.4708; 0.0001 0.0007 0.7201; 0.1493 0.2555 0.7207; 0.9988 0.1678 0.9741; 0.1662 0.4170 0.9708; 0.0084 0.4863 0.2210; 0.1734 0.7641 0.2147; 0.0009 0.6657 0.4757; 0.1573 0.9149 0.4702; 0.0103 0.5102 0.7223; 0.1602 0.7572 0.7243; 0.9911 0.6613 0.9706; 0.1564 0.9262 0.9706; 0.3339 0.0059 0.2223; 0.5004 0.2465 0.2224; 0.3328 0.1768 0.4766; 0.5098 0.4111 0.4746; 0.3332 0.9956 0.7199; 0.5136 0.2442 0.7277; 0.3247 0.1753 0.9649; 0.5007 0.4257 0.9697; 0.3321 0.4880 0.2256; 0.4983 0.7625 0.2237; 0.3327 0.6728 0.4711; 0.5094 0.9151 0.4710; 0.3252 0.4943 0.7134; 0.5108 0.7561 0.7183; 0.3392 0.6620 0.9686; 0.4989 0.9066 0.9714; 0.6669 0.9993 0.2211; 0.8337 0.2356 0.2283; 0.6657 0.1615 0.4684; 0.8312 0.4142 0.4685; 0.6686 0.9959 0.7228; 0.8319 0.2334 0.7160; 0.6788 0.1670 0.9771; 0.8322 0.4138 0.9757; 0.6558 0.4956 0.2206; 0.8285 0.7649 0.2281; 0.6679 0.6667 0.4703; 0.8335 0.9185 0.4750; 0.6655 0.5180 0.7232; 0.8369 0.7536 0.7154; 0.6700 0.6697 0.9733; 0.8450 0.9106 0.9688"}}, "run_times": ["one route's r²SCAN+rVV10 relaxations and elastic bands in our DFT code, with starts and steps from PET-MAD (96 atoms): 1,857 s on 8 vCPUs (Intel Xeon).", "a search for paths with PET-MAD, and its r²SCAN+rVV10 saddles in our DFT code, 2 runs (96 atoms): 5,695 to 9,796 s each on 8 vCPUs (Intel Xeon).", "r²SCAN+rVV10 single points in our DFT code, with a search for lower electronic states and Bader charges (96 atoms): 1,298 s on 8 vCPUs (Intel Xeon).", "the phases, bands and saddle relaxed again in r²SCAN, in our DFT code, with steps from PET-MAD (96 atoms): 1,025 s on 8 vCPUs (Intel Xeon).", "r²SCAN single points in our DFT code, with a search for lower electronic states (96 atoms): 544 s on 8 vCPUs (Intel Xeon).", "the phases, bands and saddle relaxed again in PBEsol, in our DFT code, with steps from PET-MAD (96 atoms): 357 s on 8 vCPUs (AMD EPYC).", "PBEsol single points in our DFT code, with a search for lower electronic states (96 atoms): 269 s on 8 vCPUs (Intel Xeon).", "the phases, bands and saddle relaxed again in LDA, in our DFT code, with steps from PET-MAD (96 atoms): 527 s on 8 vCPUs (AMD EPYC).", "LDA single points in our DFT code, with a search for lower electronic states (96 atoms): 233 s on 8 vCPUs (Intel Xeon).", "HSE06 single points in our DFT code, with a search for lower electronic states (96 atoms): 50 s on one H100.", "r²SCAN+rVV10 single points in our DFT code, with a search for lower electronic states and Berry phases (96 atoms): 622 s on 8 vCPUs (AMD EPYC).", "r²SCAN single points in our DFT code, with a search for lower electronic states and Berry phases (96 atoms): 762 s on 8 vCPUs (Intel Xeon).", "PBEsol single points in our DFT code, with a search for lower electronic states and Berry phases (96 atoms): 177 s on 8 vCPUs (Intel Xeon).", "LDA single points in our DFT code, with a search for lower electronic states and Berry phases (96 atoms): 126 s on 8 vCPUs (AMD EPYC)."]}